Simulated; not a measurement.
{"formula": "C20H14ClNO3", "space_group": "P-1", "property": "electric field gradients and quadrupole couplings", "method": {"name": "r²SCAN+rVV10", "program": "dft", "known_error": "In our tests on 74 crystals, 83 quadrupole couplings of various elements lay typically 10% from the measured ones, and within 25% four times in five, though small ones can be far off."}, "notes": ["The gradients are for atoms at rest. Vzz is the tensor's principal value of largest size. A coupling is the size of eQVzz/h, for the isotope's tabulated quadrupole moment Q (Stone, IAEA, INDC(NDS)-0833, 2021). A site's number counts its element's sites in the structure's order.", "Our tests had no ²H, and no ¹⁴N in a molecule. Where water or a CH₃, NH₃ or NH₄ group turns, a measured coupling is an average, and can be far smaller.", "The remaining notes are on the crystal's structure and ground state.", "In a crystal of molecules, the gap in r²SCAN+rVV10 was typically 35 to 45% narrower than by G₀W₀ in our tests."], "caution": "Some of these results are doubtful; see the notes after them.", "structure": {"cell": {"a": 6.724, "b": 8.624, "c": 14.262, "alpha": 94.5, "beta": 100.71, "gamma": 107.56}, "sites": [["C", "2i", -0.0214, 0.0086, 0.2383], ["C", "2i", 0.0436, 0.1647, 0.1119], ["C", "2i", 0.0826, 0.8881, 0.8222], ["C", "2i", 0.1591, 0.9601, 0.2367], ["C", "2i", 0.1836, 0.2843, 0.9954], ["C", "2i", 0.2251, 0.7323, 0.4956], ["C", "2i", 0.1935, 0.6121, 0.4182], ["C", "2i", 0.2193, 0.3724, 0.919], ["C", "2i", 0.2281, 0.1187, 0.1083], ["C", "2i", 0.2852, 0.0168, 0.1721], ["C", "2i", 0.3186, 0.1968, 0.0335], ["C", "2i", 0.4312, 0.8226, 0.5456], ["C", "2i", 0.4007, 0.3767, 0.8826], ["C", "2i", 0.3682, 0.5805, 0.3914], ["C", "2i", 0.3363, 0.451, 0.3089], ["C", "2i", 0.4372, 0.4675, 0.802], ["C", "2i", 0.4253, 0.3291, 0.5575], ["C", "2i", 0.3936, 0.2076, 0.4814], ["C", "2i", 0.4986, 0.2012, 0.9959], ["C", "2i", 0.4613, 0.7082, 0.0778], ["H", "2i", 0.0891, 0.7561, 0.5169], ["H", "2i", 0.0694, 0.6599, 0.9571], ["H", "2i", 0.0324, 0.5417, 0.3788], ["H", "2i", 0.1329, 0.4952, 0.8272], ["H", "2i", 0.22, 0.8497, 0.8171], ["H", "2i", 0.1977, 0.8786, 0.2859], ["H", "2i", 0.1699, 0.3729, 0.2873], ["H", "2i", 0.2902, 0.3564, 0.5776], ["H", "2i", 0.2328, 0.1368, 0.4422], ["H", "2i", 0.4557, 0.9165, 0.6056], ["H", "2i", 0.3226, 0.7006, 0.1078], ["H", "2i", 0.4258, 0.9804, 0.1712], ["H", "2i", 0.397, 0.8665, 0.9765], ["H", "2i", 0.561, 0.6242, 0.6751], ["O", "2i", 0.0804, 0.4488, 0.8836], ["O", "2i", 0.311, 0.5334, 0.7618], ["O", "2i", 0.3818, 0.5279, 0.2243], ["N", "2i", 0.0178, 0.2628, 0.0422], ["Cl", "2i", 0.1748, 0.0643, 0.6791]], "relaxed_in": "r²SCAN+rVV10", "starting_structure": "a measured one from the Crystallography Open Database"}, "values": {"sites": {"C1": {"Vzz_1e21_V_per_m2": -3.41, "asymmetry": 0.74}, "C2": {"Vzz_1e21_V_per_m2": -2.66, "asymmetry": 0.31}, "C3": {"Vzz_1e21_V_per_m2": 1.4, "asymmetry": 0.11}, "C4": {"Vzz_1e21_V_per_m2": 1.96, "asymmetry": 0.44}, "C5": {"Vzz_1e21_V_per_m2": -2.28, "asymmetry": 0.32}, "C6": {"Vzz_1e21_V_per_m2": 2.95, "asymmetry": 0.17}, "C7": {"Vzz_1e21_V_per_m2": 2.98, "asymmetry": 0.16}, "C8": {"Vzz_1e21_V_per_m2": -3.07, "asymmetry": 0.04}, "C9": {"Vzz_1e21_V_per_m2": 1.64, "asymmetry": 0.5}, "C10": {"Vzz_1e21_V_per_m2": 2.89, "asymmetry": 0.07}, "C11": {"Vzz_1e21_V_per_m2": 2.07, "asymmetry": 0.35}, "C12": {"Vzz_1e21_V_per_m2": 3.15, "asymmetry": 0.08}, "C13": {"Vzz_1e21_V_per_m2": -0.9, "asymmetry": 0.52}, "C14": {"Vzz_1e21_V_per_m2": 2.44, "asymmetry": 0.49}, "C15": {"Vzz_1e21_V_per_m2": 5.16, "asymmetry": 0.27}, "C16": {"Vzz_1e21_V_per_m2": -3.27, "asymmetry": 0.96}, "C17": {"Vzz_1e21_V_per_m2": 2.93, "asymmetry": 0.18}, "C18": {"Vzz_1e21_V_per_m2": 2.93, "asymmetry": 0.14}, "C19": {"Vzz_1e21_V_per_m2": 2.05, "asymmetry": 0.27}, "C20": {"Vzz_1e21_V_per_m2": 2.71, "asymmetry": 0.33}, "H1": {"Vzz_1e21_V_per_m2": 2.9, "asymmetry": 0.06, "isotope": "2H", "quadrupole_coupling_size_MHz": 0.2, "highest_NQR_line_MHz": 0.153}, "H2": {"Vzz_1e21_V_per_m2": 3.43, "asymmetry": 0.18, "isotope": "2H", "quadrupole_coupling_size_MHz": 0.237, "highest_NQR_line_MHz": 0.189}, "H3": {"Vzz_1e21_V_per_m2": 2.81, "asymmetry": 0.07, "isotope": "2H", "quadrupole_coupling_size_MHz": 0.194, "highest_NQR_line_MHz": 0.149}, "H4": {"Vzz_1e21_V_per_m2": 2.65, "asymmetry": 0.19, "isotope": "2H", "quadrupole_coupling_size_MHz": 0.183, "highest_NQR_line_MHz": 0.146}, "H5": {"Vzz_1e21_V_per_m2": 2.88, "asymmetry": 0.08, "isotope": "2H", "quadrupole_coupling_size_MHz": 0.199, "highest_NQR_line_MHz": 0.153}, "H6": {"Vzz_1e21_V_per_m2": 2.86, "asymmetry": 0.08, "isotope": "2H", "quadrupole_coupling_size_MHz": 0.198, "highest_NQR_line_MHz": 0.152}, "H7": {"Vzz_1e21_V_per_m2": 2.73, "asymmetry": 0.07, "isotope": "2H", "quadrupole_coupling_size_MHz": 0.188, "highest_NQR_line_MHz": 0.145}, "H8": {"Vzz_1e21_V_per_m2": 2.86, "asymmetry": 0.07, "isotope": "2H", "quadrupole_coupling_size_MHz": 0.198, "highest_NQR_line_MHz": 0.152}, "H9": {"Vzz_1e21_V_per_m2": 2.86, "asymmetry": 0.06, "isotope": "2H", "quadrupole_coupling_size_MHz": 0.198, "highest_NQR_line_MHz": 0.151}, "H10": {"Vzz_1e21_V_per_m2": 2.9, "asymmetry": 0.06, "isotope": "2H", "quadrupole_coupling_size_MHz": 0.2, "highest_NQR_line_MHz": 0.153}, "H11": {"Vzz_1e21_V_per_m2": 2.82, "asymmetry": 0.06, "isotope": "2H", "quadrupole_coupling_size_MHz": 0.195, "highest_NQR_line_MHz": 0.149}, "H12": {"Vzz_1e21_V_per_m2": 2.87, "asymmetry": 0.06, "isotope": "2H", "quadrupole_coupling_size_MHz": 0.198, "highest_NQR_line_MHz": 0.151}, "H13": {"Vzz_1e21_V_per_m2": 2.91, "asymmetry": 0.06, "isotope": "2H", "quadrupole_coupling_size_MHz": 0.201, "highest_NQR_line_MHz": 0.154}, "H14": {"Vzz_1e21_V_per_m2": 2.67, "asymmetry": 0.06, "isotope": "2H", "quadrupole_coupling_size_MHz": 0.184, "highest_NQR_line_MHz": 0.141}, "O1": {"Vzz_1e21_V_per_m2": 13.7, "asymmetry": 0.63, "isotope": "17O", "quadrupole_coupling_size_MHz": 8.51, "highest_NQR_line_MHz": 2.39}, "O2": {"Vzz_1e21_V_per_m2": -12.5, "asymmetry": 0.43, "isotope": "17O", "quadrupole_coupling_size_MHz": 7.76, "highest_NQR_line_MHz": 2.25}, "O3": {"Vzz_1e21_V_per_m2": 15.8, "asymmetry": 0.31, "isotope": "17O", "quadrupole_coupling_size_MHz": 9.76, "highest_NQR_line_MHz": 2.87}, "N": {"Vzz_1e21_V_per_m2": -7.53, "asymmetry": 0.24, "isotope": "14N", "quadrupole_coupling_size_MHz": 3.72, "highest_NQR_line_MHz": 3.01}, "Cl": {"Vzz_1e21_V_per_m2": 34.6, "asymmetry": 0.12, "Vzz_axis": "towards a neighbouring C", "isotope": "35Cl", "quadrupole_coupling_size_MHz": 68.4, "highest_NQR_line_MHz": 34.3}}}, "ground_state": {"method": "r²SCAN+rVV10", "program": "dft", "energy_above_hull_meV_per_atom": 223, "magnetic_order": "none"}, "notes_on_the_results": {"notes": ["By Löwdin's projections, Cl's p orbital along the axis of Vzz holds 1.27 electrons, and the two across it 1.94 each on average. These counts move charge from anions to cations, so they compare only between sites with like neighbours, and to about 0.03 electron. In our tests such counts followed large changes of a gradient, but not always those of about 10%.", "Where the asymmetry is near 1, Vzz's sign and axis say little.", "The remaining notes are on the crystal's structure and ground state.", "The crystal's relaxation moved far from the starting structure.", "Its volume ends 7% smaller than in the measured structure from which it began. The calculation leaves out thermal and zero-point expansion."]}, "run_times": {"this_property": ["r²SCAN+rVV10 single point with electric field gradients (78 atoms, 64 k-points): 48 s on 16 vCPUs (AMD EPYC).", "r²SCAN+rVV10 single point (78 atoms, 64 k-points): 41 s on 16 vCPUs (AMD EPYC).", "Together these used 24 vCPU-minutes."]}}